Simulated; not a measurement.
{"formula": "TiNb(PO4)3", "space_group": "R3c", "property": "relaxed structure and formation energy", "method": {"name": "r²SCAN", "program": "dft", "known_error": "On oxides and halides in our tests, it missed measured formation enthalpies by 0.07 eV per atom and volumes by 1% on average. Its competing phases and elements may have used any of our builds. Put on one zero, their energies agreed within 0.13 meV per atom in nine of ten, but about one magnetic run in fifty ended in another state."}, "notes": ["A learned potential took the relaxation's first steps, and DFT finished it. No distortion of lower symmetry was looked for, except any that an order of spins or orbitals brings, so the crystal may be unstable against one.", "The hull is built from a list of measured and predicted phases of these elements, in the same method. Most of those were relaxed by a learned potential and then loosely by DFT, which in a few left the potential's cell as it was.", "In our tests the cohesive energies of 22 transition metals missed by 0.4 eV per atom on average, and a compound carries its elements' errors in proportion.", "A label such as O1 counts that element's sites, in the structure's order.", "Our list of phases has no other structure of this formula, so none was compared.", "The relaxed crystal is itself among the listed phases, one from the Materials Project.", "In a wide-gap oxide of Ti, V, Nb, Ta, Mo or W, the gap in r²SCAN is typically 0 to 15% below the measured edge of absorption, by our tests."], "values": {"formation_energy_eV_per_atom": -2.705, "energy_above_hull_meV_per_atom": 0, "cohesive_energy_eV_per_atom": 5.96, "band_gap_eV": 3.35, "gap_is_direct": false, "least_direct_gap_eV": 3.4, "density_g_per_cm3": 2.99, "volume_Å3_per_atom": 13.91, "magnetic_order": "none", "dimensions_of_bonding": 3, "is_polar": true, "nearest_neighbours_Å": {"P–O": 1.51, "Ti–O": 1.91, "Nb–O": 1.94}, "neighbours": {"Ti": "6 O (3 at 1.91 and 3 at 1.96 Å) [TiO₆ octahedron]", "Nb": "6 O (3 at 1.94 and 3 at 1.98 Å) [NbO₆ octahedron]", "P": "4 O at 1.51 to 1.55 Å", "O1 and O3": "1 P at 1.54 to 1.55 Å and 1 Nb at 1.94 to 1.98 Å (P–O–Nb 154 to 156°)", "O2 and O4": "1 P at 1.51 to 1.52 Å and 1 Ti at 1.91 to 1.96 Å (P–O–Ti 153 to 156°)"}, "lowest_mixture_of_other_formulas": [{"formula": "TiP2O7", "space_group": "P2_1/c", "share_of_atoms": 0.588, "formation_energy_eV_per_atom": -2.691, "structure_is_by_analogy": true}, {"formula": "NbO(PO4)", "space_group": "P2_1/c", "share_of_atoms": 0.412, "formation_energy_eV_per_atom": -2.694, "structure_is_from": "the Materials Project"}], "energy_above_that_mixture_meV_per_atom": -13}, "structure": {"cell": {"a": 8.625, "c": 22.028}, "sites": [["Ti", "6a", 0, 0, 0.0001], ["Nb", "6a", 0, 0, 0.2186], ["P", "18b", 0.0078, 0.2852, 0.1079], ["O", "18b", 0.0283, 0.2015, 0.7666], ["O", "18b", 0.0336, 0.1981, 0.0522], ["O", "18b", 0.1647, 0.4705, 0.8313], ["O", "18b", 0.1697, 0.4694, 0.1175]], "relaxed_in": "r²SCAN", "before_relaxation": {"source": "a calculated one from the Materials Project", "space_group": "R3c", "cell": {"a": 8.734, "c": 22.181}, "sites": [["Ti", "6a", 0, 0, 0], ["Nb", "6a", 0, 0, 0.2187], ["P", "18b", 0.0068, 0.2856, 0.1079], ["O", "18b", 0.0285, 0.201, 0.7672], ["O", "18b", 0.0294, 0.1969, 0.0521], ["O", "18b", 0.1636, 0.47, 0.8315], ["O", "18b", 0.1668, 0.47, 0.1175]]}}, "notes_on_the_results": {"notes": ["Through its 6 O, Ti shares corners with 6 P. Through its 6 O, Nb shares corners with 6 P. Through its 4 O, P shares corners with 2 Ti and 2 Nb.", "The formation energy is relative to ω-Ti (lower in r²SCAN than its usual form), bcc Nb, black P (measured enthalpies usually start from red P or else from white P, which lies higher) and O₂ molecules.", "No moments survive from a start with parallel spins.", "The band gap is indirect, from Γ to a point near k = (0.27, 0, 0.27). At their nearest, the two edges' k-points lie 0.24 Å⁻¹ apart. The least direct gap lies at Γ. Here k is in the reciprocal axes of the conventional cell."]}, "run_times": {"relaxation_and_ground_state": ["The learned potential PET-MAD, first guess at the structure, which DFT may not use (34 atoms): 12 s on 4 vCPUs (AMD EPYC).", "r²SCAN single point, 2 runs (34 atoms): 23 s (108 k-points) and 53 s (3×3×3 k-mesh, spin-polarised) on 4 vCPUs.", "r²SCAN relaxation (34 atoms, 3×3×3 k-mesh, 5 steps): 55 s on 4 vCPUs (Intel Xeon Platinum 8375C).", "r²SCAN single point with band energies, 2 runs (34 atoms, 25 k-points): 18 s (bands at 21 k-points) and 24 s (bands at 36 k-points) on 16 vCPUs (AMD EPYC).", "Together these used 21 vCPU-minutes."]}}